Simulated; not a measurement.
{"formula": "NaMgNpBr6", "space_group": "P-31c", "property": "band gap", "method": {"name": "HSE06, without phonons or spin–orbit coupling", "program": "dft", "known_error": "We have no test on such magnets, and in our tests on four magnetic dioxides of actinides HSE06 missed the measured gap by 0.3 eV on average."}, "notes": ["The least direct gap is taken within one spin.", "HSE06's band edges were sought on its k-mesh, at points where the ground state's bands lie at or near their edges, and where its own levels pointed to a narrower gap. So a place that symmetry doesn't fix is usually taken from those bands, and is only rough.", "Spin–orbit coupling, which is left out, splits a partly filled f shell, and may change this gap markedly.", "Coordinates of k are in the reciprocal axes of the conventional cell.", "The remaining notes are on the crystal's structure and ground state.", "A partly filled 5f shell has several states in r²SCAN, and a calculation can end in one that is up to 0.1 eV per atom above the lowest, with another gap and another ranking of the magnetic orders.", "The ground state's moments on neptunium are the spins alone, without the orbital moments that spin–orbit coupling brings. The real moments on neptunium, and their order, may be quite different, or they may vanish.", "r²SCAN puts the filled 5f levels of neptunium too high and the empty ones too low, so the real gap may be much wider than r²SCAN's, as it was by 1.5 to 2 eV in our tests of three dioxides.", "r²SCAN+rVV10 can choose the wrong magnetic order, or give one to a crystal that really has none."], "caution": "Some of these results are doubtful; see the notes after them.", "structure": {"cell": {"a": 7.106, "c": 12.683}, "sites": [["Na", "2b", 0, 0, 0], ["Mg", "2c", "1/3", "2/3", 0.25], ["Np", "2d", "2/3", "1/3", 0.25], ["Br", "12i", 0.0244, 0.3609, 0.1281]], "relaxed_in": "r²SCAN+rVV10", "starting_structure": "a calculated one from the Alexandria database"}, "values": {"band_gap_eV": 3.76, "gap_type": "indirect, but nearly direct", "valence_top_at": "Γ", "conduction_bottom_at": "near k = (0.33, 0, 0.5)", "least_direct_gap_eV": 3.78, "least_direct_gap_at": "Γ", "band_gap_with_spin_orbit_eV": null}, "ground_state": {"method": "r²SCAN+rVV10", "program": "dft", "energy_above_hull_meV_per_atom": 55, "band_gap_eV": 1.95, "band_gap_with_spin_orbit_eV": 1.79, "magnetic_order": "ferromagnetic", "kind_of_order_is_decided_in_this_method": false}, "notes_on_the_results": {"notes": ["Both edges belong to the majority spin.", "HSE06's state is the lower of two that were found with the d or f orbitals filled differently, by 110 meV per atom.", "HSE06 with spin–orbit coupling isn't set up here for magnets. The change that the coupling makes in r²SCAN+rVV10 would leave a gap of 3.60 eV, but what it does to this partly filled shell there needn't hold in HSE06.", "The remaining notes are on the crystal's structure and ground state.", "The magnetic order is undecided, since the lowest states are too close to rank with confidence. The spins lie 7.1 Å or more apart and hardly couple, so they would be paramagnetic at all but the lowest temperatures."]}, "run_times": {"this_property": ["HSE06 single point with band energies (18 atoms, 18 k-points, bands at 3 k-points, spin-polarised): 4.0 min on 16 vCPUs (Intel Xeon).", "HSE06 single point with band energies (18 atoms, 18 k-points, bands at 3 k-points, spin-polarised): 3.8 min on 32 vCPUs (Intel Xeon).", "PBEsol+U single point, 3 runs (18 atoms, 2×2×2 k-mesh, spin-polarised): 21 s to 2.2 min each on 4 vCPUs (Intel Xeon), summing to 3.6 min.", "PBEsol+U search for the lowest filling of the orbitals (18 atoms, 2×2×2 k-mesh, spin-polarised, light settings): 7.4 min on 4 vCPUs (Intel Xeon).", "Together these used 3.8 vCPU-hours."]}}